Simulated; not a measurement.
{"formula": "InTe2Se", "space_group": "P2_1/m", "property": "Bader charges", "method": {"name": "r²SCAN+rVV10, with Bader's analysis of the density", "program": "our DFT code", "known_error": "In our tests on over 100 crystals, our DFT code's and VASP's mean charges of an element differed by 0.01 e in the median, and by about 0.3 e at most, in perchlorates, where our DFT code's match a calculation with all the electrons."}, "notes": ["Sites are numbered by element in the order of the structure's list, and are given only where an element's atoms differ by 0.05 e or more.", "A Bader charge is not an oxidation state: in a salt it's usually smaller, and in an alloy it also counts how the atoms share the space.", "Our own script averages the atoms' charges, and gives any maximum of the density on a bond between two like atoms of a non-metal or metalloid to those atoms.", "Electrons between the atoms, as in an electride, count as an atom's unless the density has a maximum there.", "The values leave out spin–orbit coupling."], "values": {"mean_charges_e": {"In": 0.98, "Te": -0.09, "Se": -0.81}, "charges_of_unlike_sites_e": {"Te1": -0.04, "Te2": -0.13}, "mean_basin_volumes_Å3": {"In": 21.2, "Te": 33.8, "Se": 30.1}}, "structure": {"cell": {"a": 4.406, "b": 4.289, "c": 12.587, "beta": 90.52}, "sites": [["In", "2e", 0.1025, 0.25, 0.117], ["Te", "2e", 0.2194, 0.25, 0.3411], ["Te", "2e", 0.2811, 0.25, 0.6391], ["Se", "2e", 0.2726, 0.25, 0.915]], "relaxed_in": "r²SCAN+rVV10", "starting_structure": "a calculated one from the Alexandria database"}, "ground_state": {"method": "r²SCAN+rVV10", "program": "our DFT code", "energy_above_hull_meV_per_atom": 85, "magnetic_order": "none"}, "run_times": {"this_property": ["Our DFT code, r²SCAN+rVV10 single point with Bader charges (8 atoms, 378 k-points): 15 s on 16 vCPUs (AMD EPYC)."]}}